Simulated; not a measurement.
{"formula": "ZrGeO4", "space_group": "I4_1/a", "property": "vacancy", "of": {"defect": "Ge vacancy", "charge": 0}, "method": {"name": "r²SCAN supercell, relaxed in a fixed cell", "program": "dft", "known_error": "In 25 pure metals the vacancy's energy was 0.3 eV from the measured one on average and up to 1.1 eV off, and five vacancies other than O's in compounds with a gap were 0.2 to 1.1 eV too low; no alloy or metallic compound was checked, and of magnetic compounds only two oxides, whose O vacancies were 0.3 and 0.9 eV too high."}, "notes": ["It is in a supercell of 108 atoms that repeats every 10.6 Å.", "In the compound the chemical potential of Ge is at most its element's, and wherever it is lower, the vacancy costs less by as much.", "Only the neutral defect was calculated, though in a crystal with a gap a charged one may cost less.", "The remaining notes are on the crystal's structure and ground state.", "The gap in r²SCAN is typically 20 to 30% too narrow, by our tests."], "values": {"formation_energy_with_its_atom_put_in_its_element_eV": 9.99, "the_same_with_no_atom_moved_eV": 11.68, "element_as": "Ge (space group Fd-3m)", "change_of_net_moment_muB": 0.0}, "structure": {"origin_choice": 2, "cell": {"a": 4.872, "c": 10.595}, "sites": [["Zr", "4a", 0, 0.25, 0.125], ["Ge", "4b", 0, 0.25, 0.625], ["O", "16f", 0.172, 0.0166, 0.2935]], "relaxed_in": "r²SCAN", "starting_structure": "a measured one from the Crystallography Open Database"}, "ground_state": {"method": "r²SCAN", "program": "dft", "energy_above_hull_meV_per_atom": 0, "magnetic_order": "none"}, "notes_on_the_results": {"notes": ["Relaxing moves the nearest atoms: 4 O by between 1.29 Å inwards and 0.27 Å outwards. That counts only the distance from the site, and the whole move is up to 1.96 Å. The distances that shorten by 0.4 Å or more, to under 3.6 Å, are 1 O–O from 3.09 to 1.42 Å, 1 O–O from 2.79 to 1.44 Å, 1 O–Zr from 4.15 to 3.09 Å, 1 O–Zr from 4.22 to 3.24 Å, 1 O–Zr from 5.04 to 3.28 Å, 1 O–O from 2.79 to 2.34 Å and 3 more, which may include new bonds.", "The crystal's gap in r²SCAN is 4.60 eV, and the vacancy leaves 2.0 electrons in it, about 0.3 eV above the valence band, and 2.0 electrons in it, about 1.3 eV above the valence band, and 2.0 empty states in it, about 4.2 eV above the valence band. Further filled levels lie up to about 0.2 eV above the valence band.", "A learned potential (PET-OMat) gave DFT its first guess. It also pushed the atoms around this vacancy to look for other minima, and found three low ones, of which DFT took the two lowest. One of those led DFT to the form that counts. Such a search can miss a still lower one. Four further starting structures for DFT had a new bond or two between the vacancy's anions. Those gave no clearly lower form. Each guess in which two O had paired was also relaxed with spin on them from its first step. That gave no clearly lower form. Also relaxed: the same site from a starting structure with spin from the first step on a guess's pair of O, 0.23 eV higher (its largest move is O's 1.91 Å, its shortest new contact is O–O at 1.26 Å and its highest filled level lies about 0.5 eV above the valence band); the same site from a starting structure with bonded anions, 0.45 eV higher (its largest move is O's 1.11 Å, its shortest new contact is O–O at 1.45 Å and its highest filled level lies about 1.0 eV above the valence band); the same site from another pushed guess, 0.63 eV higher (its largest move is O's 1.25 Å, its shortest new contact is O–O at 1.45 Å and its highest filled level lies about 0.8 eV above the valence band); the same site from a starting structure with bonded anions, 0.80 eV higher; the same site from the undistorted crystal, 1.26 eV higher; the same site from a starting structure with bonded anions, 5.19 eV higher."]}, "run_times": {"this_property": ["The learned potential PET-OMat, relaxations of a supercell with a vacancy (107 atoms, 1 defect position): 2.4 min on 16 vCPUs (AMD EPYC).", "r²SCAN relaxation in a fixed cell, 3 runs (4 k-points): from 1.9 min (108 atoms, 5 steps) to 7.9 min (107 atoms, 21 steps) on 4 vCPUs (Intel Xeon), summing to 13 min.", "r²SCAN relaxation in a fixed cell, 9 runs (107 atoms, 4 k-points): from 38 s (6 steps) to 7.5 min (spin-polarised, 13 steps) on 16 vCPUs, summing to 19 min.", "r²SCAN single point, 8 runs: from 5 s (12 atoms, 243 k-points) to 5.7 min (107 atoms, 4 k-points, spin-polarised) on 4 vCPUs, summing to 20 min.", "r²SCAN single point, 13 runs (107 atoms): from 27 s (4 k-points, spin-polarised) to 1.8 min (3×3×3 k-mesh) on 16 vCPUs, summing to 11 min.", "Together these used 11 vCPU-hours.", "Its runs, timed or not, include those on the perfect crystal, but not any shared ones behind its element's energy."]}}